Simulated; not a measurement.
{"formula": "V7S8", "space_group": "P-1", "property": "plasma frequency and Fermi velocity", "method": {"name": "r²SCAN", "program": "The DFT code and BoltzTraP2 26.3.1", "known_error": "In our tests on 28 metals, its plasma frequencies missed the measured ones by 13% in the median and were mostly too high, most of all in the magnets Fe and FeSn, at 1.7 and 2.6 times the measured."}, "notes": ["BoltzTraP2 interpolated the bands from 1184 irreducible k-points. The sums over the Fermi surface are at 300 K, without spin–orbit coupling. The plasma frequency is Drude's, unscreened. All electrons are taken to have one mean free path λ, which isn't calculated. Correlations that make electrons heavier are left out.", "These are the figures of the magnetic order that is given, and can change much with that order.", "The remaining notes are on the crystal's structure and ground state.", "A non-collinear magnetic order, of which none was calculated, may be lower.", "r²SCAN can give a metal moments that are too large, or that the real one lacks, and can choose the wrong order.", "r²SCAN's large moments on V made several metals' volumes over 5% too large in our tests."], "caution": "Some of these results are doubtful; see the notes after them.", "values": {"plasma_frequency_eV": 0.24, "rms_fermi_velocity_1e5_m_per_s": 0.95, "resistivity_times_mean_free_path_1e-16_ohm_m2": 924, "lowest_plasma_frequency_eV": 0.21, "highest_plasma_frequency_eV": 0.27, "resistivity_times_mean_free_path_along_best_axis_1e-16_ohm_m2": 810, "resistivity_times_mean_free_path_along_worst_axis_1e-16_ohm_m2": null, "spin_polarisation_of_current_percent": 50}, "structure": {"cell": {"a": 6.925, "b": 7.015, "c": 6.731, "alpha": 58.68, "beta": 75.11, "gamma": 60.7}, "sites": [["V", "1a", 0, 0, 0], ["V", "1c", 0, 0.5, 0], ["V", "1d", 0.5, 0, 0], ["V", "2i", -0.0053, 0.7317, 0.498], ["V", "2i", 0.4914, 0.259, 0.4848], ["S", "2i", 0.1669, 0.0392, 0.2588], ["S", "2i", 0.1694, 0.549, 0.2385], ["S", "2i", 0.334, 0.9603, 0.7484], ["S", "2i", 0.3326, 0.4561, 0.7438]], "relaxed_in": "r²SCAN", "starting_structure": "a calculated one from the Alexandria database"}, "ground_state": {"method": "r²SCAN", "program": "dft", "energy_above_hull_meV_per_atom": 8, "magnetic_order": "ferrimagnetic", "kind_of_order_is_decided_in_this_method": false}, "notes_on_the_results": {"notes": ["The plasma frequency is 0.27 eV at 34° from the normal to the ab plane, 0.24 at 35° from a and 0.21 at 16° from b, with a root mean square of 0.24.", "The resistivity times λ is 810 × 10⁻¹⁶ Ω m² at 26° from the normal to the bc plane, 972 at 25° from c and 1000 at 19° from b, with a harmonic mean of 924. A product of over 999 isn't given as a value, since it is only rough, and the k-mesh's noise can make it far too low.", "The mean plasma frequency is 0.21 eV for the majority spin and 0.12 eV for the minority spin, which add in squares. In these sums the two spins have 0.02 and 0.02 states per eV and atom, with root-mean-square velocities of 1.28 and 0.62 × 10⁵ m/s. With one relaxation time, the current's spin polarisation is 50%, in favour of the majority spin.", "In this method it has few carriers, whose number rests on a slight overlap of the bands, so these figures are only rough.", "The remaining notes are on the crystal's structure and ground state.", "The magnetic order is undecided, since the lowest states are too close to rank with confidence.", "In its magnetic order, a distortion shifts atoms by up to 0.04 Å, which is averaged out in the structure that is given.", "The ground state's bands, in r²SCAN, touch or overlap only slightly, and that functional can close a real gap."]}, "run_times": {"this_property": ["r²SCAN single point with band energies, 6 runs (15 atoms, 360 k-points, spin-polarised): from 76 s (bands at 172 k-points) to 2.8 min (bands at 592 k-points) on 16 vCPUs (AMD EPYC), summing to 12 min.", "BoltzTraP2, band interpolation and Boltzmann transport, 3 runs (15 atoms, 8 bands): from 4 s (172 irreducible k-points) to 6 s (1,184 irreducible k-points) on 4 vCPUs (Intel Xeon), summing to 14 s.", "Together these used 3.2 vCPU-hours."]}}